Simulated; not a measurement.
{"formula": "C17H16N2O3", "space_group": "P-1", "property": "electric field gradients and quadrupole couplings", "method": {"name": "r²SCAN+rVV10", "program": "dft", "known_error": "In our tests on 74 crystals, 83 quadrupole couplings of various elements lay typically 10% from the measured ones, and within 25% four times in five, though small ones can be far off."}, "notes": ["The gradients are for atoms at rest. Vzz is the tensor's principal value of largest size. A coupling is the size of eQVzz/h, for the isotope's tabulated quadrupole moment Q (Stone, IAEA, INDC(NDS)-0833, 2021). A site's number counts its element's sites in the structure's order.", "Our tests had no ²H, and no ¹⁴N in a molecule. Where water or a CH₃, NH₃ or NH₄ group turns, a measured coupling is an average, and can be far smaller."], "caution": "Some of these results are doubtful; see the notes after them.", "structure": {"cell": {"a": 8.887, "b": 9.08, "c": 9.35, "alpha": 102.93, "beta": 101.54, "gamma": 108}, "sites": [["C", "2i", 0.0292, 0.3478, 0.321], ["C", "2i", 0.0244, 0.8226, 0.7343], ["C", "2i", 0.0458, 0.9367, 0.1946], ["C", "2i", 0.0834, 0.576, 0.6945], ["C", "2i", 0.129, 0.1707, 0.8121], ["C", "2i", 0.171, 0.87, 0.2571], ["C", "2i", 0.1934, 0.914, 0.8084], ["C", "2i", 0.1932, 0.3359, 0.9374], ["C", "2i", 0.2251, 0.8932, 0.4145], ["C", "2i", 0.2318, 0.7808, 0.1574], ["C", "2i", 0.2517, 0.6666, 0.7638], ["C", "2i", 0.2532, 0.0949, 0.8659], ["C", "2i", 0.3047, 0.8347, 0.8205], ["C", "2i", 0.3203, 0.3203, 0.0657], ["C", "2i", 0.3395, 0.8308, 0.4717], ["C", "2i", 0.3468, 0.7182, 0.2128], ["C", "2i", 0.3998, 0.745, 0.3699], ["H", "2i", 0.0397, 0.4446, 0.6485], ["H", "2i", 0.0471, 0.9346, 0.0767], ["H", "2i", 0.0936, 0.3603, 0.9778], ["H", "2i", 0.1591, 0.4181, 0.3807], ["H", "2i", 0.129, 0.1834, 0.6985], ["H", "2i", 0.1778, 0.9618, 0.4926], ["H", "2i", 0.2066, 0.1745, 0.32], ["H", "2i", 0.1911, 0.763, 0.0355], ["H", "2i", 0.3073, 0.3602, 0.1799], ["H", "2i", 0.2501, 0.435, 0.8947], ["H", "2i", 0.3403, 0.6073, 0.7677], ["H", "2i", 0.3654, 0.1474, 0.8328], ["H", "2i", 0.3837, 0.8489, 0.593], ["H", "2i", 0.3956, 0.6504, 0.1364], ["H", "2i", 0.4358, 0.9063, 0.8731], ["H", "2i", 0.4469, 0.3896, 0.0679], ["O", "2i", 0.2944, 0.1516, 0.0304], ["O", "2i", 0.3978, 0.3599, 0.6538], ["O", "2i", 0.4475, 0.3107, 0.4338], ["N", "2i", 0.086, 0.1011, 0.2906], ["N", "2i", 0.4739, 0.3132, 0.569]], "relaxed_in": "r²SCAN+rVV10", "starting_structure": "a measured one from the Crystallography Open Database"}, "values": {"sites": {"C1": {"Vzz_1e21_V_per_m2": 1.84, "asymmetry": 0.45}, "C2": {"Vzz_1e21_V_per_m2": -2.79, "asymmetry": 0.83}, "C3": {"Vzz_1e21_V_per_m2": 2.17, "asymmetry": 0.38}, "C4": {"Vzz_1e21_V_per_m2": 3.24, "asymmetry": 0.12}, "C5": {"Vzz_1e21_V_per_m2": -0.69, "asymmetry": 0.35}, "C6": {"Vzz_1e21_V_per_m2": 3.52, "asymmetry": 0.2}, "C7": {"Vzz_1e21_V_per_m2": 1.37, "asymmetry": 0.6}, "C8": {"Vzz_1e21_V_per_m2": 0.97, "asymmetry": 0.73}, "C9": {"Vzz_1e21_V_per_m2": 2.86, "asymmetry": 0.01}, "C10": {"Vzz_1e21_V_per_m2": 3.05, "asymmetry": 0.1}, "C11": {"Vzz_1e21_V_per_m2": 2.23, "asymmetry": 0.08}, "C12": {"Vzz_1e21_V_per_m2": 3.53, "asymmetry": 0.05}, "C13": {"Vzz_1e21_V_per_m2": 3.03, "asymmetry": 0.18}, "C14": {"Vzz_1e21_V_per_m2": 3.63, "asymmetry": 0.18}, "C15": {"Vzz_1e21_V_per_m2": 3.51, "asymmetry": 0.29}, "C16": {"Vzz_1e21_V_per_m2": 3.21, "asymmetry": 0.24}, "C17": {"Vzz_1e21_V_per_m2": -2.99, "asymmetry": 0.78}, "H1": {"Vzz_1e21_V_per_m2": 2.88, "asymmetry": 0.05, "isotope": "2H", "quadrupole_coupling_size_MHz": 0.199, "highest_NQR_line_MHz": 0.152}, "H2": {"Vzz_1e21_V_per_m2": 2.53, "asymmetry": 0.06, "isotope": "2H", "quadrupole_coupling_size_MHz": 0.175, "highest_NQR_line_MHz": 0.134}, "H3": {"Vzz_1e21_V_per_m2": 2.76, "asymmetry": 0.03, "isotope": "2H", "quadrupole_coupling_size_MHz": 0.191, "highest_NQR_line_MHz": 0.144}, "H4": {"Vzz_1e21_V_per_m2": 2.86, "asymmetry": 0.08, "isotope": "2H", "quadrupole_coupling_size_MHz": 0.198, "highest_NQR_line_MHz": 0.152}, "H5": {"Vzz_1e21_V_per_m2": 2.69, "asymmetry": 0.02, "isotope": "2H", "quadrupole_coupling_size_MHz": 0.186, "highest_NQR_line_MHz": 0.14}, "H6": {"Vzz_1e21_V_per_m2": 2.84, "asymmetry": 0.05, "isotope": "2H", "quadrupole_coupling_size_MHz": 0.197, "highest_NQR_line_MHz": 0.15}, "H7": {"Vzz_1e21_V_per_m2": 3.45, "asymmetry": 0.2, "isotope": "2H", "quadrupole_coupling_size_MHz": 0.238, "highest_NQR_line_MHz": 0.191}, "H8": {"Vzz_1e21_V_per_m2": 2.81, "asymmetry": 0.07, "isotope": "2H", "quadrupole_coupling_size_MHz": 0.194, "highest_NQR_line_MHz": 0.149}, "H9": {"Vzz_1e21_V_per_m2": 2.76, "asymmetry": 0.07, "isotope": "2H", "quadrupole_coupling_size_MHz": 0.191, "highest_NQR_line_MHz": 0.147}, "H10": {"Vzz_1e21_V_per_m2": 2.81, "asymmetry": 0.03, "isotope": "2H", "quadrupole_coupling_size_MHz": 0.194, "highest_NQR_line_MHz": 0.147}, "H11": {"Vzz_1e21_V_per_m2": 2.92, "asymmetry": 0.07, "isotope": "2H", "quadrupole_coupling_size_MHz": 0.202, "highest_NQR_line_MHz": 0.155}, "H12": {"Vzz_1e21_V_per_m2": 2.56, "asymmetry": 0.05, "isotope": "2H", "quadrupole_coupling_size_MHz": 0.177, "highest_NQR_line_MHz": 0.135}, "H13": {"Vzz_1e21_V_per_m2": 2.85, "asymmetry": 0.04, "isotope": "2H", "quadrupole_coupling_size_MHz": 0.197, "highest_NQR_line_MHz": 0.15}, "H14": {"Vzz_1e21_V_per_m2": 2.91, "asymmetry": 0.03, "isotope": "2H", "quadrupole_coupling_size_MHz": 0.201, "highest_NQR_line_MHz": 0.152}, "H15": {"Vzz_1e21_V_per_m2": 2.79, "asymmetry": 0.05, "isotope": "2H", "quadrupole_coupling_size_MHz": 0.193, "highest_NQR_line_MHz": 0.147}, "H16": {"Vzz_1e21_V_per_m2": 2.63, "asymmetry": 0.06, "isotope": "2H", "quadrupole_coupling_size_MHz": 0.182, "highest_NQR_line_MHz": 0.139}, "O1": {"Vzz_1e21_V_per_m2": -18.7, "asymmetry": 0.85, "isotope": "17O", "quadrupole_coupling_size_MHz": 11.6, "highest_NQR_line_MHz": 3.14}, "O2": {"Vzz_1e21_V_per_m2": -22.3, "asymmetry": 0.65, "isotope": "17O", "quadrupole_coupling_size_MHz": 13.8, "highest_NQR_line_MHz": 3.86}, "O3": {"Vzz_1e21_V_per_m2": -22.0, "asymmetry": 0.71, "isotope": "17O", "quadrupole_coupling_size_MHz": 13.6, "highest_NQR_line_MHz": 3.77}, "N1": {"Vzz_1e21_V_per_m2": -9.75, "asymmetry": 0.19, "Vzz_axis": "at 78° to the line to its nearest atom, an H", "isotope": "14N", "quadrupole_coupling_size_MHz": 4.82, "highest_NQR_line_MHz": 3.85}, "N2": {"Vzz_1e21_V_per_m2": -2.53, "asymmetry": 0.14, "Vzz_axis": "at 61° to its shortest bond (to O)", "isotope": "14N", "quadrupole_coupling_size_MHz": 1.25, "highest_NQR_line_MHz": 0.981}}}, "ground_state": {"method": "r²SCAN+rVV10", "program": "dft", "energy_above_hull_meV_per_atom": 272, "magnetic_order": "none"}, "notes_on_the_results": {"notes": ["By Löwdin's projections, N1's p orbital along the axis of Vzz holds 1.69 electrons, and the two across it 1.21 each on average; N2's p orbital along the axis of Vzz holds 1.13 electrons, and the two across it 1.06 each on average. These counts move charge from anions to cations, so they compare only between sites with like neighbours, and to about 0.03 electron. In our tests such counts followed large changes of a gradient, but not always those of about 10%.", "Where the asymmetry is near 1, Vzz's sign and axis say little.", "The remaining notes are on the crystal's structure and ground state.", "Its volume ends 8% smaller than in the measured structure from which it began. The calculation leaves out thermal and zero-point expansion.", "In our tests on crystals of molecules, so narrow a gap in r²SCAN+rVV10 was typically 25 to 40% narrower than HSE06's, which may itself be too narrow."]}, "run_times": {"this_property": ["r²SCAN+rVV10 single point with electric field gradients (76 atoms, 64 k-points): 31 s on 16 vCPUs (AMD EPYC).", "r²SCAN+rVV10 single point (76 atoms, 64 k-points): 46 s on 16 vCPUs (AMD EPYC).", "Together these used 21 vCPU-minutes."]}}